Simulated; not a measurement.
{"formula": "C7H9N2O4P", "space_group": "P-1", "property": "refractive index and optical absorption", "method": {"name": "r²SCAN+rVV10 by independent particles, moved to HSE06's gap, without excitons, local fields, phonons or spin–orbit coupling", "program": "dft", "known_error": "In our tests on three crystals of molecules or rare-gas atoms the refractive index was 6 to 9% too high, partly because their relaxed cells are denser than the measured ones."}, "notes": ["Local fields, which are strong in a molecule or a molecular ion, would lower the index most along its bonds, and can halve the birefringence, though they hardly changed a carbonate's.", "The onsets rest on HSE06's gap, which is too narrow in such crystals, and leave out excitons, which lower a real edge and so take back much of that error, or reverse it. In our two tests, that gap lay 0.3 and 0.4 eV above the measured edge of absorption.", "Coordinates of k are in the reciprocal axes of the conventional cell.", "The remaining notes are on the crystal's structure and ground state.", "In a crystal of molecules, the gap in r²SCAN+rVV10 was typically 35 to 45% narrower than by G₀W₀ in our tests."], "values": {"refractive_index_at_long_wavelengths": 1.71, "electronic_permittivity": 2.94, "refractive_index_at_589_nm": 1.75, "refractive_index_at_589_nm_by_polarisation": {"at 52° from b": 1.52, "at 15° from c": 1.75, "at 38° from a": 1.96}, "birefringence_at_long_wavelengths": 0.385, "birefringence_at_589_nm": 0.434, "abbe_number": 25, "onset_of_direct_absorption_at_1_per_μm_eV": 4.68, "onset_above_band_gap_eV": 0.04, "onset_of_direct_absorption_at_10_per_μm_eV": 4.7, "direct_absorption_at_589_nm_per_μm": 0, "efficiency_of_an_ideal_solar_cell_0.5_μm_thick_by_direct_absorption_percent": 0.0}, "structure": {"cell": {"a": 5.999, "b": 9.352, "c": 9.189, "alpha": 118.51, "beta": 93.75, "gamma": 101.93}, "sites": [["C", "2i", 0.0098, 0.191, 0.4018], ["C", "2i", 0.0081, 0.2438, 0.5721], ["C", "2i", 0.1357, 0.6578, 0.3452], ["C", "2i", 0.1307, 0.7594, 0.6836], ["C", "2i", 0.148, 0.0807, 0.3204], ["C", "2i", 0.2771, 0.6114, 0.4316], ["C", "2i", 0.2739, 0.6612, 0.6002], ["H", "2i", -0.0347, 0.8076, 0.8898], ["H", "2i", 0.1188, 0.2055, 0.6367], ["H", "2i", 0.1374, 0.6182, 0.214], ["H", "2i", 0.2186, 0.9461, 0.935], ["H", "2i", 0.2133, 0.7454, 0.8968], ["H", "2i", 0.2738, 0.4742, 0.958], ["H", "2i", 0.3918, 0.5364, 0.3665], ["H", "2i", 0.3824, 0.6264, 0.6699], ["H", "2i", 0.514, 0.1076, 0.7553], ["P", "2i", 0.3826, 0.2683, 0.9709], ["O", "2i", 0.2108, 0.3752, 0.977], ["O", "2i", 0.2787, 0.1553, 0.0381], ["O", "2i", 0.3835, 0.1597, 0.7753], ["O", "2i", 0.373, 0.6234, 0.9358], ["N", "2i", 0.1329, 0.8153, 0.8603], ["N", "2i", 0.2601, 0.9885, 0.2612]], "relaxed_in": "r²SCAN+rVV10", "starting_structure": "a measured one from the Crystallography Open Database"}, "ground_state": {"method": "r²SCAN+rVV10", "program": "dft", "energy_above_hull_meV_per_atom": 194, "magnetic_order": "none"}, "notes_on_the_results": {"notes": ["Every transition is moved up by 0.85 eV, which makes the least direct gap 4.68 eV, as in HSE06. The band gap in HSE06 is 4.63 eV, and without phonons nothing is absorbed between the two.", "The transition across r²SCAN+rVV10's least direct gap, at the zone-boundary point k = (0.5, −0.5, 0.5), is allowed: its Kane energy 2|p|²/m is 1.05 eV, as a mean over polarisations.", "Some polarisation reaches 1 per μm at 4.68 eV, and at 4.85 eV all of them do, a spread of 0.17 eV. The first polarisation lies at 34° from b and the last at 46° from a, 90° apart.", "Up to 12 eV, the mean ε₂, smoothed by 0.1 eV, has peaks of 5.3 at 5.3 eV, 3.1 at 6.3 eV and 2.3 at 9.1 eV.", "The remaining notes are on the crystal's structure and ground state.", "Its volume ends 6% smaller than in the measured structure from which it began. The calculation leaves out thermal and zero-point expansion."]}, "run_times": {"this_property": ["HSE06 single point with band energies (46 atoms, 12 k-points, bands at 4 k-points): 15 s on 16 vCPUs (AMD EPYC).", "r²SCAN+rVV10 single point with independent-particle optics (46 atoms, 45 k-points, 184 bands, k·p interpolation between the k-points): 30 s on 16 vCPUs (AMD EPYC).", "r²SCAN+rVV10 single point with independent-particle optics (46 atoms, 45 k-points, 1 k-point for the optics, 69 empty bands): 27 s on 16 vCPUs (AMD EPYC).", "Together these used 19 vCPU-minutes."]}}